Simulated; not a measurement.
{"formula": "SrCu3", "space_group": "Pmmn", "property": "electric field gradients and quadrupole couplings", "method": {"name": "r²SCAN", "program": "dft", "known_error": "In our tests on 74 crystals, 83 quadrupole couplings of various elements lay typically 10% from the measured ones, and within 25% four times in five, though small ones can be far off."}, "notes": ["The gradients are for atoms at rest. Vzz is the tensor's principal value of largest size. A coupling is the size of eQVzz/h, for the isotope's tabulated quadrupole moment Q (Stone, IAEA, INDC(NDS)-0833, 2021). A site's number counts its element's sites in the structure's order."], "caution": "Some of these results are doubtful; see the notes after them.", "structure": {"origin_choice": 2, "cell": {"a": 4.161, "b": 6.623, "c": 5.696}, "sites": [["Sr", "2a", 0.25, 0.25, 0.118], ["Cu", "2b", 0.25, 0.75, 0.3632], ["Cu", "4e", 0.25, 0.0608, 0.5991]], "relaxed_in": "r²SCAN", "starting_structure": "a calculated one from the Alexandria database"}, "values": {"sites": {"Sr": {"Vzz_1e21_V_per_m2": -6.64, "asymmetry": 0.43, "isotope": "87Sr", "quadrupole_coupling_size_MHz": 48.9, "highest_NQR_line_MHz": 8.03}, "Cu1": {"Vzz_1e21_V_per_m2": 3.88, "asymmetry": 0.3, "Vzz_axis": "along c", "isotope": "63Cu", "quadrupole_coupling_size_MHz": 20.6, "highest_NQR_line_MHz": 10.5}, "Cu2": {"Vzz_1e21_V_per_m2": 6.1, "asymmetry": 0.08, "Vzz_axis": "at 82° to its shortest bond (to Cu)", "isotope": "63Cu", "quadrupole_coupling_size_MHz": 32.5, "highest_NQR_line_MHz": 16.2}}}, "ground_state": {"method": "r²SCAN", "program": "dft", "energy_above_hull_meV_per_atom": 17, "magnetic_order": "none"}, "notes_on_the_results": {"notes": ["By Löwdin's projections, Cu1's d orbitals hold 9.78 electrons, and dxy + dx²−y² − (dxz + dyz)/2 − dz² is −0.02, with z along the axis of Vzz; Cu2's d orbitals hold 9.79 electrons, and dxy + dx²−y² − (dxz + dyz)/2 − dz² is −0.02, with z along the axis of Vzz. These counts move charge from anions to cations, so they compare only between sites with like neighbours, and to about 0.03 electron. A positive imbalance makes Vzz more positive, but uneven p orbitals, which aren't counted, often outweigh it.", "At Sr, a coarser mesh of k-points may change the gradient by up to a quarter, or by 0.04 × 10²¹ V/m² where it is small.", "The remaining notes are on the crystal's structure and ground state.", "The crystal lies 17 meV per atom above another structure of this formula, one from OQMD in space group R-3m."]}, "run_times": {"this_property": ["r²SCAN single point with electric field gradients, 2 runs (8 atoms): 14 s (1,232 k-points) and 27 s (2,520 k-points) on 16 vCPUs (AMD EPYC).", "r²SCAN single point (8 atoms, 588 k-points): 39 s on 4 vCPUs (AMD EPYC).", "Together these used 14 vCPU-minutes."]}}